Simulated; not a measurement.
{"material": "amorphous Hf₆₀Ba₂₁La₁₉ oxide", "family": "optical oxide films and glasses", "design": {"base": "Hf", "second": "Ba", "second_percent": 21, "third": "La", "third_percent": 19, "fourth": null, "fourth_percent": 0}, "nominal_atomic_percent": {"Ba": 7.79, "Hf": 22.26, "La": 7.05, "O": 62.89}, "method": "One cell of this glass, which learned potentials quenched from the melt and DFT then relaxed. One cell's values scatter about the glass's. Springs kept the hot anions from pairing. So fast a quench leaves more disorder than a real glass has, and the composition may really crystallise or unmix. VASP then calculated the cells in r²SCAN+rVV10 at one k-point, without spin. A cell counts as relaxed if no force is over 0.15 eV/Å. A learned potential proposes how the ions follow a strain or a field, and directions in which it slides are pinned. That can leave one cell's modulus a fifth too high. The moduli are Voigt's averages, an upper bound. Neighbours are counted within 1.32 times the cation's usual distance to its three nearest anions, and their means are over the cations. The mean bond length averages each kind of bond's median. The formation energy is from the elements' crystals and molecules, whose runs had their own cutoff and k-meshes, with no correction. The electrons' responses are plain r²SCAN's. The spectrum is of independent electrons on a finer mesh, with the empty bands raised by HSE06's shift. Tauc's line is fitted where α is 30,000 to 200,000 per cm, and no gap is given where it ends well below the cells' lowest transitions. The index is at 633 nm, from ε∞ in a finite field, with that spectrum's dispersion.", "check_against_measurements": {"summary": "Against measurements on dense films and bulk glasses of oxides and oxynitrides, this method's mean error, and its root-mean-square error in a change, were: density 1% low and 5% (45 cases); Young's modulus 18% low and 21% (29 cases); index 1% high and 3% (34 cases); dielectric constant κ 3% low and 37% (76 cases); Tauc gap 13% low and 23% (31 cases, and 1 with no value). Over amorphous materials of all sorts, they were 1% high and 2% for 50 bond lengths, and 1% high and 13% for 53 coordination numbers. No formation energy or thermal conductivity was compared.", "properties": {"density": {"bar": "met", "least_change_taken_as_resolved": "12%"}, "Young's modulus": {"bar": "missed, with an error in a change of 21% (23% among films), against a bar of 11% and 64% for predicting no change", "least_change_taken_as_resolved": "26%"}, "refractive index": {"bar": "missed, with an error in a change of 4.1% among films, against a bar of 3.5% and 19% for predicting no change", "least_change_taken_as_resolved": "7%"}, "dielectric constant κ": {"bar": "missed, with an error in a change of 37% (45% among films), against a bar of 15% and 90% for predicting no change", "least_change_taken_as_resolved": "57%"}, "Tauc gap": {"bar": "missed, with an error in a change of 23%, against a bar of 9% and 39% for predicting no change", "least_change_taken_as_resolved": "26%"}, "mean bond length": {"bar": "missed, with an error in a change of 2.7% among films, against a bar of 2% and 22% for predicting no change", "least_change_taken_as_resolved": "4%"}, "mean coordination number": {"bar": "missed, with an error in a change of 13% (15% among films), against a bar of 10% and 69% for predicting no change", "least_change_taken_as_resolved": "17%"}}}, "atoms_in_the_cell": {"Ba": 7, "Hf": 22, "La": 8, "O": 63}, "density_g_per_cm3": 7.677, "youngs_modulus_gpa": 92.883, "mean_coordination": 6.432, "mean_bond_length_angstrom": 2.328, "formation_energy_ev_per_atom": -3.654, "static_dielectric_constant": 17.924, "refractive_index": 2.001, "tauc_gap_ev": 5.528, "bulk_modulus_gpa": 89.568, "shear_modulus_gpa": 34.993, "electronic_dielectric_constant": 3.894, "hse06_gap_between_levels_at_gamma_ev": 5.319, "failures": [], "structure_from_the_learned_potential": {"cubic_cell_side_angstrom": 11.551, "positions_angstrom": {"Ba": [[3.516, 1.87, 7.571], [8.943, 6.365, 1.791], [2.791, 7.616, 9.907], [7.497, 10.688, 1.336], [2.029, 9.044, 2.807], [5.581, 4.889, 8.618], [5.023, 0.019, 4.52]], "Hf": [[3.197, 9.297, 6.317], [3.079, 5.468, 2.568], [1.02, 10.487, 9.287], [11.448, 1.954, 9.147], [8.828, 0.767, 4.882], [0.884, 5.18, 7.982], [10.723, 9.228, 0.149], [6.886, 8.054, 10.591], [10.023, 3.564, 3.569], [6.356, 8.006, 7.416], [2.177, 1.835, 3.042], [0.001, 9.99, 6.122], [2.064, 0.302, 0.306], [8.954, 5.018, 6.011], [0.553, 6.604, 5.081], [5.096, 5.853, 0.482], [3.461, 5.573, 6.166], [8.711, 8.765, 5.097], [7.744, 2.241, 7.39], [7.027, 2.162, 10.669], [9.348, 4.155, 9.876], [4.551, 2.722, 1.109]], "La": [[0.45, 5.358, 0.354], [10.197, 1.566, 0.874], [5.645, 7.472, 4.013], [9.871, 7.312, 8.593], [0.412, 2.066, 5.88], [8.949, 10.881, 8.829], [5.919, 3.644, 4.433], [5.106, 10.762, 9.198]], "O": [[1.509, 4.864, 5.926], [9.557, 5.897, 10.64], [7.063, 9.511, 8.736], [4.054, 11.066, 6.874], [8.529, 6.944, 6.305], [5.309, 6.598, 6.395], [1.126, 3.078, 8.07], [2.94, 5.71, 0.435], [1.415, 6.353, 3.188], [2.44, 7.371, 5.688], [8.189, 4.576, 4.052], [3.266, 1.8, 11.427], [6.831, 9.001, 5.81], [0.604, 6.141, 9.694], [10.009, 4.819, 7.93], [9.112, 1.779, 3.081], [4.423, 2.05, 3.052], [9.58, 2.037, 8.626], [5.47, 3.894, 11.115], [10.59, 5.276, 4.718], [0.314, 2.658, 3.74], [0.277, 0.238, 7.878], [8.543, 3.135, 11.483], [4.229, 9.16, 4.553], [4.439, 3.801, 6.367], [10.759, 0.059, 5.259], [5.147, 4.505, 2.06], [2.855, 5.599, 8.147], [2.555, 3.577, 2.1], [7.924, 7.863, 3.548], [10.453, 4.162, 1.761], [4.502, 8.679, 7.957], [10.837, 9.433, 9.633], [2.456, 1.551, 5.007], [1.47, 9.353, 7.688], [2.832, 11.14, 9.822], [5.118, 6.84, 10.274], [11.01, 8.443, 4.824], [10.123, 10.73, 1.221], [6.296, 1.414, 8.665], [0.282, 0.575, 10.514], [8.194, 0.525, 10.763], [11.154, 3.382, 10.527], [7.287, 4.076, 6.589], [11.249, 7.559, 1.028], [6.952, 1.693, 5.373], [8.275, 10.576, 4.162], [6.032, 1.437, 0.707], [7.401, 6.964, 8.846], [0.03, 6.767, 7.052], [4.168, 5.461, 4.257], [9.609, 2.784, 5.667], [5.772, 9.601, 11.105], [9.762, 9.376, 6.99], [4.305, 7.096, 2.083], [8.721, 8.77, 11.174], [6.782, 6.9, 0.711], [8.482, 0.415, 6.903], [0.853, 1.428, 1.419], [7.581, 3.535, 9.123], [1.218, 9.848, 11.438], [2.778, 11.505, 2.163], [1.736, 10.129, 5.165]]}}, "structure_relaxed_by_dft": {"cubic_cell_side_angstrom": 11.487, "positions_angstrom": {"Ba": [[3.462, 1.784, 7.521], [8.899, 6.356, 1.751], [2.8, 7.606, 9.85], [7.439, 10.538, 1.369], [2.055, 8.964, 2.73], [5.492, 4.821, 8.597], [5.111, 11.429, 4.427]], "Hf": [[3.2, 9.212, 6.232], [3.037, 5.42, 2.552], [1.03, 10.44, 9.228], [11.396, 1.956, 9.115], [8.799, 0.805, 4.849], [0.856, 5.199, 7.94], [10.674, 9.178, 0.168], [6.854, 7.969, 10.509], [9.943, 3.599, 3.548], [6.414, 7.87, 7.302], [2.163, 1.801, 3.061], [0.03, 10.003, 6.09], [2.087, 0.276, 0.308], [8.859, 5.042, 5.997], [0.515, 6.615, 5.028], [5.062, 5.804, 0.491], [3.419, 5.52, 6.129], [8.679, 8.79, 5.046], [7.703, 2.229, 7.356], [6.982, 2.121, 10.654], [9.27, 4.134, 9.835], [4.511, 2.692, 1.123]], "La": [[0.454, 5.33, 0.353], [10.13, 1.555, 0.897], [5.66, 7.383, 3.942], [9.828, 7.311, 8.585], [0.384, 2.185, 5.872], [8.883, 10.832, 8.801], [5.871, 3.627, 4.427], [5.096, 10.625, 9.046]], "O": [[1.453, 4.837, 5.903], [9.498, 5.875, 10.612], [7.082, 9.348, 8.681], [4.087, 10.973, 6.752], [8.381, 6.975, 6.288], [5.301, 6.5, 6.31], [1.133, 3.109, 8.074], [2.929, 5.651, 0.41], [1.362, 6.29, 3.145], [2.41, 7.315, 5.631], [8.098, 4.627, 4.038], [3.229, 1.82, 11.338], [6.777, 8.985, 5.734], [0.568, 6.196, 9.635], [9.949, 4.817, 7.887], [9.029, 1.819, 3.057], [4.377, 2.052, 3.095], [9.53, 2.049, 8.585], [5.454, 3.838, 11.08], [10.493, 5.286, 4.711], [0.295, 2.706, 3.711], [0.299, 0.265, 7.815], [8.476, 3.144, 11.454], [4.222, 9.048, 4.466], [4.376, 3.747, 6.354], [10.715, 0.125, 5.207], [5.123, 4.476, 2.073], [2.828, 5.624, 8.107], [2.534, 3.53, 2.07], [7.916, 7.879, 3.486], [10.396, 4.162, 1.745], [4.517, 8.573, 7.846], [10.789, 9.402, 9.585], [2.371, 1.515, 5.031], [1.498, 9.325, 7.623], [2.856, 11.054, 9.761], [5.097, 6.778, 10.219], [10.924, 8.431, 4.769], [10.064, 10.649, 1.266], [6.316, 1.311, 8.673], [0.308, 0.577, 10.468], [8.224, 0.528, 10.786], [11.083, 3.378, 10.493], [7.227, 4.079, 6.588], [11.219, 7.525, 1.048], [6.905, 1.686, 5.377], [8.196, 10.573, 4.111], [5.99, 1.384, 0.76], [7.375, 6.814, 8.81], [11.483, 6.776, 6.999], [4.108, 5.402, 4.229], [9.509, 2.814, 5.641], [5.728, 9.52, 11.008], [9.73, 9.358, 6.936], [4.224, 7.065, 2.065], [8.693, 8.686, 11.116], [6.711, 6.899, 0.761], [8.473, 0.415, 6.865], [0.858, 1.346, 1.467], [7.508, 3.488, 9.089], [1.24, 9.779, 11.374], [2.857, 11.436, 2.137], [1.734, 10.04, 5.081]]}}, "run_times": ["melt and quench on the learned potential PET-MAD-S 1.6 (with VASP's single points, to correct its pressure), 6 runs (97 to 102 atoms): 7,905 to 15,124 s each on 4 vCPUs (AMD EPYC).", "r²SCAN+rVV10 relaxation in VASP, 6 runs (97 to 102 atoms): 561 to 1,991 s each on 16 vCPUs (AMD EPYC, Intel Xeon).", "r²SCAN response to a field in VASP, 4 runs (97 to 102 atoms): 2,938 to 3,536 s each on 16 vCPUs (AMD EPYC, Intel Xeon).", "r²SCAN+rVV10 force constants in VASP, 4 runs (97 to 102 atoms): 623 to 1,901 s each on 16 vCPUs (AMD EPYC, Intel Xeon).", "r²SCAN+rVV10 elastic constants in VASP, 6 runs (97 to 102 atoms): 1,389 to 4,612 s each on 16 vCPUs (AMD EPYC, Intel Xeon).", "HSE06 levels in VASP, 4 runs (97 to 102 atoms): 349 to 463 s each on 16 vCPUs (AMD EPYC, Intel Xeon).", "r²SCAN optical spectrum in VASP, 4 runs (97 to 102 atoms): 898 to 2,096 s each on 16 vCPUs (AMD EPYC, Intel Xeon)."]}